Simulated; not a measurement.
{"material": "amorphous As₄₆Ge₂₀Se₃₄", "nominal_atomic_percent": {"As": 46.0, "Ge": 20.0, "Se": 34.0}, "how_its_cells_were_made": "A learned potential (a NEP) cooled 6 melts of about 100 atoms (starting temperature 1200 K) at 0.7 K/ps, under 0.3 GPa, and another, PET-MAD, annealed them. VASP, in r²SCAN+rVV10 without spin, then relaxed each glass's atoms and volume at 0 K. The melts were cooled under a load, which was chosen to bring six trial glasses near their measured densities. So fast a quench leaves more disorder than a real glass has, and the composition may really crystallise or unmix.", "cell": "Number 4 of 6. One cell's values scatter about the glass's.", "atoms_in_the_cell": {"As": 46, "Ge": 20, "Se": 34}, "structure": {"method": "A learned potential's quench, last relaxed in r²SCAN+rVV10 by our DFT code.", "cubic_cell_side_angstrom": 13.958, "positions_angstrom": {"As": [[6.81, 7.86, 8.51], [6.18, 11.54, 1.47], [3.0, 11.37, 1.5], [8.32, 10.84, 10.55], [11.98, 10.36, 3.69], [10.04, 3.53, 2.11], [6.65, 3.98, 0.65], [12.21, 13.28, 8.54], [8.5, 8.55, 4.95], [7.66, 9.75, 7.03], [7.93, 1.12, 4.5], [6.5, 5.33, 4.26], [10.46, 7.61, 6.09], [4.85, 12.37, 8.84], [9.59, 10.22, 8.49], [1.18, 5.94, 8.69], [6.15, 5.82, 11.16], [13.72, 1.86, 5.71], [12.62, 12.27, 2.12], [6.61, 0.5, 11.65], [8.95, 9.35, 1.32], [3.64, 2.9, 4.94], [6.85, 5.34, 6.71], [11.5, 0.44, 2.52], [5.1, 0.62, 7.84], [4.96, 4.5, 12.92], [3.98, 5.26, 4.1], [1.31, 11.45, 8.45], [8.24, 4.65, 10.45], [5.69, 9.18, 12.42], [9.33, 5.68, 7.16], [0.19, 8.12, 9.54], [9.41, 10.43, 3.49], [5.4, 1.93, 9.99], [11.59, 11.96, 13.9], [3.09, 1.41, 10.55], [8.97, 6.84, 9.32], [4.48, 13.23, 0.71], [9.68, 2.86, 4.5], [1.34, 7.37, 4.62], [12.94, 5.61, 7.58], [13.54, 11.75, 12.35], [2.7, 1.15, 8.06], [3.27, 12.9, 10.73], [5.08, 12.61, 12.32], [6.15, 9.7, 10.03]], "Ge": [[1.46, 10.66, 6.13], [11.44, 1.08, 4.88], [8.91, 0.25, 2.3], [6.13, 2.89, 4.49], [7.06, 6.45, 0.98], [13.82, 8.2, 12.04], [2.4, 13.95, 4.89], [11.48, 4.41, 12.79], [3.93, 6.56, 13.95], [13.52, 5.72, 5.22], [10.04, 12.54, 7.7], [0.4, 6.22, 13.45], [11.07, 2.06, 10.36], [1.11, 12.94, 1.58], [11.24, 9.6, 0.37], [12.73, 3.15, 7.55], [3.72, 12.05, 3.83], [12.49, 2.7, 1.63], [0.21, 4.53, 10.42], [7.09, 12.86, 9.86]], "Se": [[12.77, 8.84, 2.06], [7.04, 2.99, 6.94], [3.56, 10.08, 5.22], [1.46, 4.37, 12.39], [2.21, 9.4, 9.4], [11.35, 13.6, 10.74], [3.15, 6.54, 6.01], [3.7, 7.92, 11.98], [8.25, 0.07, 8.16], [0.07, 8.72, 6.13], [1.66, 0.96, 2.72], [10.57, 2.29, 7.85], [11.35, 6.21, 4.31], [8.9, 1.95, 0.7], [7.41, 7.4, 12.54], [9.13, 4.82, 12.71], [0.73, 13.64, 13.28], [12.02, 5.48, 10.74], [5.21, 7.79, 1.61], [0.19, 3.67, 4.18], [3.09, 3.43, 7.26], [8.21, 12.56, 0.67], [9.16, 7.02, 1.91], [4.94, 3.11, 2.02], [11.44, 8.55, 12.21], [1.93, 6.49, 1.28], [0.44, 12.41, 4.94], [10.46, 12.85, 5.36], [1.0, 9.97, 13.15], [12.92, 10.95, 8.6], [13.71, 2.31, 9.63], [6.15, 12.16, 3.78], [12.36, 5.66, 0.67], [12.29, 2.26, 13.11]]}}, "density": {"method": "The volume that VASP's r²SCAN+rVV10 gave after the learned potential's quench.", "known_error": "It was about 4% under the measured density in 32 chalcogenide glasses and films.", "g_per_cm3": 4.63}, "thermal_conductivity": {"method": "Calculated by the harmonic theory of Allen and Feldman, in r²SCAN+rVV10 without spin, by our plane-wave PAW DFT code. That relaxed the cell's atoms again at its volume, to 0.003 eV/Å, and found its force constants by perturbation theory, at 300 eV and Γ. They were interpolated to 4×4×4 wavevectors, with the long-ranged forces of the Born charges. A mode's diffusivity sums its couplings to the others by the heat flux, and we gave that sum's delta function a Gaussian's standard deviation of 0.45 meV, which is four spacings of the lower half of the modes. The modes have Bose–Einstein statistics, and the structure is frozen at every temperature. Anharmonicity, the long free paths of sound waves, any electrons' heat and a film's interfaces are left out.", "known_error": "It usually reads low, and it failed its check on changes. For about 35 chalcogenide glasses and films at room temperature, it gave a median of about 0.75 of the measured value, and 0.6 to 1.15 for eight in ten. Most bulk selenides read about 0.7, as did Ge₂Sb₂Te₅, the best-measured film, while one laboratory's films and two Te-rich glasses mostly read high. It followed the changes among bulk Ge–Ga–Se glasses, but among like tellurides it did worse than assuming none. Other temperatures are unchecked, and many such glasses soften or crystallise below 600 K.", "at_300_k_w_per_m_k": 0.169, "along_x_y_and_z_at_300_k_w_per_m_k": [0.161, 0.162, 0.183], "by_temperature_w_per_m_k": {"100 K": 0.15, "150 K": 0.161, "200 K": 0.165, "250 K": 0.167, "300 K": 0.169, "400 K": 0.17, "500 K": 0.171, "600 K": 0.171}}, "dielectric_response": {"method": "Perturbation theory in r²SCAN+rVV10 by our DFT code, on one shifted k-point, with the ions' part from the harmonic modes at Γ. One soft mode can dominate that part in a cell.", "known_error": "These weren't checked against measurements, and defect levels in a quenched cell's gap can inflate them. In 99 chalcogenide cells the electronic constant was a median 6% above that of a method in VASP, and the static one 9%. In this cell, the program warned that the k-points may be too few for this response.", "electronic_dielectric_constant": 10.2, "static_dielectric_constant": 14.1, "mean_born_charges_e": {"As": 0.28, "Ge": 2.13, "Se": -1.63}}, "run_times": ["r²SCAN+rVV10 relaxation, perturbation theory with a field and Allen–Feldman sums in our DFT code (100 atoms): 1,036 s on 16 vCPUs (AMD EPYC)."]}